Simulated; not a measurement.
{"formula": "YNiAl4Ge2", "space_group": "R-3m", "property": "orbital make-up of the electronic states", "method": {"name": "r²SCAN, with Löwdin's projections of the states", "program": "our DFT code", "known_error": "In our tests on 61 crystals, our DFT code and VASP agreed within 0.05 eV on a centre and 1 point on a share nine times in ten, but another choice of orbitals often changes a share by 10 to 60% of itself, and typically moves a centre by 0.1 eV, or by 0.3 for an early metal's d and 0.7 for a metal's p."}, "notes": ["Our DFT code projects the states on free atoms' orbitals, made orthogonal by Löwdin's method, and our own script averages over energy, so counts and shares are approximate.", "A shell's centre is the mean energy of the middle 80% of its filled states, over all its element's atoms, and its marks are the means around their 10% and 90% points. Its count includes its share of the bonds, so a formally empty shell has one too.", "Energies are from the Fermi level, and states are counted down to −12 eV, or −17 for Y 4d, Al 3p, Ge 4s and Ge 4p. A shell may have gaps between its marks, so its centre is a mean and needn't be a level. Weight in a distant band can pull a mark far out, and the centre too.", "Densities of states are of both spins, and are converged to about 5%, except beside narrow peaks and in dips. Those at the Fermi level are averaged over about 0.1 eV, so beside a steep edge they take in its tail.", "The rest of the states lies in shells that aren't named, such as most elements' outer s, or in no orbital, as between the atoms. Most metals' empty p shells aren't projected on, so their neighbours' counts and shares take in part of that weight.", "The d shell of Y is wide enough to take in part of the neighbours' states, so its weight in the filled states and at the Fermi level can be too high."], "values": {"filled_shells": {"Y 4d": {"electrons_per_atom": 2.0, "centre_eV": -2.75, "lower_mark_eV": -7.8, "upper_mark_eV": -0.8}, "Ni 3d": {"electrons_per_atom": 8.9, "centre_eV": -2.48, "lower_mark_eV": -3.6, "upper_mark_eV": -1.6}, "Al 3p": {"electrons_per_atom": 2.0, "centre_eV": -3.9, "lower_mark_eV": -9.0, "upper_mark_eV": -0.9}, "Ge 4s": {"electrons_per_atom": 1.3, "centre_eV": -8.88, "lower_mark_eV": -10.6, "upper_mark_eV": -4.5}, "Ge 4p": {"electrons_per_atom": 3.2, "centre_eV": -2.85, "lower_mark_eV": -5.7, "upper_mark_eV": -0.9}}, "states_at_the_fermi_level_per_eV_per_atom": 0.15, "mean_states_per_eV_per_atom_in_ranges_from_the_fermi_level": {"−1.5 to 0 eV": 0.37, "−0.3 to 0 eV": 0.2, "0 to 0.3 eV": 0.14, "0 to 1.5 eV": 0.2}, "shares_at_the_fermi_level_percent": {"Al 3p": 41, "Ge 4p": 24, "Ni 3d": 11, "Y 4d": 11, "Ge 4s": 1, "the rest": 13}, "states_at_the_fermi_level_per_eV_per_atom_of_its_element": {"Y 4d": 0.13, "Ni 3d": 0.13, "Al 3p": 0.12, "Ge 4s": 0.005, "Ge 4p": 0.15}}, "structure": {"cell": {"a": 4.071, "c": 30.847}, "sites": [["Y", "3a", 0, 0, 0], ["Ni", "3b", 0, 0, 0.5], ["Al", "6c", 0, 0, 0.189], ["Al", "6c", 0, 0, 0.423], ["Ge", "6c", 0, 0, 0.2764]], "relaxed_in": "r²SCAN", "starting_structure": "a calculated one from the Open Quantum Materials Database"}, "ground_state": {"method": "r²SCAN", "program": "our DFT code", "energy_above_hull_meV_per_atom": 0, "magnetic_order": "none"}, "notes_on_the_results": {"notes": ["Within 1.5 eV of the Fermi level the density of states, per eV and atom and averaged over about 0.1 eV, is highest (0.65) at the lower end of that range. Within 1.5 eV of the Fermi level it is lowest (0.14) at +0.15 eV."]}, "run_times": {"this_property": ["Our DFT code, r²SCAN single point with density of states (8 atoms, 10×10×10 k-mesh, 19×19×19 k-mesh for the density of states): 29 s on 16 vCPUs (Intel Xeon)."]}}